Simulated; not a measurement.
{"formula": "W2MoSe6", "space_group": "P-6m2", "property": "point defect", "of": {"defect": "Mo vacancy"}, "method": {"name": "HSE06 supercell at one k-point, with the atoms held where r²SCAN+rVV10 left them after a search in PBEsol, and corrected for its size", "program": "VASP 6.6.1, with our DFT code for the band gap and the permittivities, and pydefect 0.10.1 for the correction"}, "notes": ["Charges from +2 to −4 were calculated, in a supercell of 81 atoms whose images lie 9.9 Å apart. There, at one mean-value k-point, away from Γ, VASP relaxed 43 defect structures with PBEsol, and then, with r²SCAN+rVV10, the best at each charge that the defect held. A relaxation stops, often at its first step in the second functional, once it is predicted to gain under 4 meV more in the first or 8 meV in the second, and that gain is counted. One that runs out of steps may have up to 50 meV left. The size correction (after Kumagai and Oba) uses a static permittivity of 5.6 to 14.7 by axis.", "Each charge's spin was chosen at a k-point that splits degenerate levels, and in PBEsol unless another came close there, so a higher one may be the true one.", "The remaining notes are on the crystal's structure and ground state.", "The gap in r²SCAN+rVV10 is typically 20 to 30% too narrow, by our tests."], "caution": "Some of these results are doubtful; see the notes after them.", "values": {"host_band_gap_eV": 1.53, "stable_charges": null, "transition_levels": [{"charges": "+1/0", "above_valence_band_eV": 0.13, "below_conduction_band_eV": 1.4}, {"charges": "0/-1", "above_valence_band_eV": 0.45, "below_conduction_band_eV": 1.08}, {"charges": "-1/-2", "above_valence_band_eV": 1.0, "below_conduction_band_eV": 0.53}, {"charges": "-2/-4", "above_valence_band_eV": null, "below_conduction_band_eV": null}]}, "structure": {"cell": {"a": 3.301, "c": 20.302}, "sites": [["W", "2g", 0, 0, 0.3232], ["Mo", "1c", "1/3", "2/3", 0], ["Se", "2g", 0, 0, 0.0817], ["Se", "2h", "1/3", "2/3", 0.2412], ["Se", "2h", "1/3", "2/3", 0.4052]], "relaxed_in": "r²SCAN+rVV10", "starting_structure": "a calculated one from the Alexandria database"}, "ground_state": {"method": "r²SCAN+rVV10", "program": "our DFT code", "energy_above_hull_meV_per_atom": 11, "magnetic_order": "none"}, "notes_on_the_results": {"notes": ["VASP then ran HSE06 on seven of the defect's structures and on the perfect cell, with the atoms held. Those are the states that were stable in r²SCAN or might become so, and the hybrid hasn't tested any other charge. The valence-band top is the perfect cell's highest level, moved by r²SCAN's step from its k-point to the true top, and the gap of 1.5 eV is HSE06's by our DFT code. These values leave out spin–orbit coupling, which narrows the ground state's gap by 0.08 eV.", "A carrier is widely spread in the hybrid. In so small a cell its exchange with itself and the size correction then make its level too deep, so that isn't settled.", "As the Fermi level rises through the gap, the defect's charge seems to go from +1 to 0, then −1, then −2, then −4. (+1/0) lies 0.13 eV above the valence-band top and 1.40 eV below the conduction-band bottom. (0/−1) lies 0.45 eV above the valence-band top and 1.08 eV below the conduction-band bottom. (−1/−2) lies 1.00 eV above the valence-band top and 0.53 eV below the conduction-band bottom. (−2/−4) isn't settled, and came out 1.26 eV above the valence-band top and 0.27 eV below the conduction-band bottom. It takes more than one electron at once, but there the charge −3 lies 0.04 eV higher, so near that a negative U isn't shown.", "Counting from the valence-band top, the study from r²SCAN+rVV10's energies, in the same gap, has (+1/0) at 0.08 eV; (0/−1) at 0.39 eV; (−1/−2) at 0.88 eV; (−2/−3) at 1.01 eV; (−3/−4) at 1.37 eV.", "At a charge of −4, with two unpaired electrons and 69% of the atoms' spin on four Mo, its 6 nearest Se (at first 2.53 Å away) move about 0.05 Å inwards. At a charge of −2, with four unpaired electrons and 82% of the atoms' spin on six Mo and two Se, its 6 nearest Se (at first 2.53 Å away) move about 0.05 Å inwards. At a charge of −1, with three unpaired electrons and 74% of the atoms' spin on four Mo and two Se, its 6 nearest Se (at first 2.53 Å away) move by up to 0.2 Å inwards. At a charge of 0, with two unpaired electrons and 65% of the atoms' spin on four Mo, its 6 nearest Se (at first 2.53 Å away) move by up to 0.3 Å inwards. At a charge of +1, with three unpaired electrons and 79% of the atoms' spin on four Mo and four Se, its 6 nearest Se (at first 2.53 Å away) move by up to 0.3 Å inwards.", "At a charge of −4 a carrier has a wide orbital, which in so small a cell gains up to 0.08 eV too much by exchange with itself, so it may be bound that much less.", "At a charge of −2 or above, the vacancy's holes can bond the anions around it in many ways. So further starting structures brought those anions together, or moved one towards the empty site. The most promising new structures, if any, were also relaxed in r²SCAN+rVV10, and count where it finds them clearly lower. A still lower one isn't ruled out. That near the conduction-band bottom, and at so high a charge, (−2/−4) may not lie in the gap at all, given the error of the correction for the cell's size.", "In r²SCAN another spin lay about as low at a charge of +1, 0, −2, −3 and −4. The hybrid wasn't run with that spin, so such a charge may be more stable than it seems here.", "The remaining notes are on the crystal's structure and ground state.", "The crystal lies 11 meV per atom above another structure of this formula, one from our own calculations in space group Cmcm."], "on_the_method": {"known_error": "This sort of defect wasn't checked systematically, but donors' levels deeper than 0.1 eV were 0.3 eV from measured ones on average, and anion vacancies' 0.5 eV."}}, "run_times": {"this_property": ["Our DFT code, r²SCAN single point, 2 runs (9 atoms): 13 s (98 k-points) and 17 s (242 k-points) on 4 vCPUs (AMD EPYC).", "Our DFT code, r²SCAN single point with band energies, 2 runs (9 atoms, 98 k-points): 18 s (bands at 23 k-points) and 23 s (bands at 47 k-points) on 4 vCPUs (AMD EPYC).", "Our DFT code, HSE06 single point with band energies (9 atoms, 128 k-points, bands at 3 k-points): 95 s on 16 vCPUs (Intel Xeon).", "Our DFT code, r²SCAN single point with band energies (9 atoms, 162 k-points, bands at 4 k-points): 18 s on 4 vCPUs (Intel Xeon).", "Our DFT code, r²SCAN DFPT Γ-point phonons, permittivity and Born charges with their ground state (9 atoms, 200 k-points, further k-points of its own for the field's response): 99 s on 16 vCPUs (Intel Xeon).", "pydefect, finite-size charge corrections, 53 runs: 2 to 5 s each on 4 vCPUs, summing to 2.3 min.", "Its runs, timed or not, include those on the perfect crystal, and the semilocal search for the defect's structures."]}}